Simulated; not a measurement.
{"formula": "LaIr2As2", "space_group": "P4/nmm", "property": "core-level shift in X-ray photoemission", "of": {"line": "As 3d", "reference": "arsenic, in space group 166"}, "method": {"name": "r²SCAN without spin–orbit coupling, with a core electron lifted to the Fermi level on one atom in a supercell of 40 atoms, and the valence electrons relaxed (ΔSCF). Our own script subtracts the reference crystal's result", "program": "VASP 6.6.1", "known_error": "In our tests on 43 lines of metals it missed the measured shifts by 0.3 eV on average, and Pd's and Pt's in intermetallics were about 0.6 too high."}, "notes": ["The sites of As are numbered as the structure lists them, and a value without a site is the mean over its atoms.", "A positive shift is a higher binding energy than the reference's. The initial-state part is from the level's depth in the ground state, and the screening part is positive where the hole is screened less well than in the reference. Satellites, vibrations and surfaces are left out.", "The level's depth is from the crystal's own cell, and the screening part from two runs of the supercell with the same settings, with the hole and without. There the hole's atom is a species of its own, and the others may have softer PAW files.", "The reference was calculated at its measured structure."], "caution": "Some of these results are doubtful; see the notes after them.", "structure": {"origin_choice": 2, "cell": {"a": 4.318, "c": 10.017}, "sites": [["La", "2c", 0.25, 0.25, 0.2544], ["Ir", "2a", 0.75, 0.25, 0], ["Ir", "2c", 0.25, 0.25, 0.616], ["As", "2b", 0.75, 0.25, 0.5], ["As", "2c", 0.25, 0.25, 0.8615]], "relaxed_in": "r²SCAN", "starting_structure": "a calculated one from the Materials Project"}, "values": {"binding_energy_from_the_fermi_level_eV": 41.3, "binding_energy_shift_eV": -0.4, "initial_state_part_eV": -0.24, "screening_part_eV": -0.16, "binding_energy_from_the_fermi_level_by_site_eV": {"As1": 41.14, "As2": 41.45}, "binding_energy_shift_by_site_eV": {"As1": -0.56, "As2": -0.25}, "initial_state_part_by_site_eV": {"As1": -0.39, "As2": -0.09}, "screening_part_by_site_eV": {"As1": -0.17, "As2": -0.16}, "counted_from": "the Fermi level", "reference_counted_from": "the Fermi level"}, "ground_state": {"method": "r²SCAN", "program": "our DFT code", "energy_above_hull_meV_per_atom": 9, "magnetic_order": "none"}, "notes_on_the_results": {"notes": ["In the supercell of the reference, arsenic, the hole raises the Fermi level by 0.2 eV, so these energies may all be too low by up to that much."]}, "run_times": {"this_property": ["VASP, r²SCAN ground state with its core levels, 2 runs: 33 s (2 atoms, 5,488 k-points) and 2.5 min (10 atoms, 486 k-points) on 16 vCPUs (AMD EPYC).", "VASP, r²SCAN ΔSCF core-level binding energy from a ground state and a core-hole run, 3 runs: from 2.6 min (32 atoms, 28 k-points) to 11 min (40 atoms, 36 k-points) on 16 vCPUs, summing to 20 min.", "Together these used 6.2 vCPU-hours.", "Its runs, timed or not, include those on its reference."]}}